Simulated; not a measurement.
{"formula": "Rh2InSn", "space_group": "P4/mmm", "property": "Mössbauer parameters", "of": {"nucleus": "119Sn"}, "method": {"name": "r²SCAN", "program": "dft", "known_error": "In our tests its isomer shifts missed 27 measured ones by 0.12 mm/s on average, and its splittings were typically a quarter off, and too large for tin(II)."}, "notes": ["The parameters are for atoms at rest. Velocities are for the γ ray of 23.87 keV. The splitting has the sign of eQVzz, for the excited level's tabulated quadrupole moment Q of −132 mb (Stone, IAEA, INDC(NDS)-0833, 2021).", "The isomer shift is against CaSnO₃ or SnO₂, from the density at the nucleus by a straight line that is fitted to the measured shifts of 27 sites. How well it ranks similar crystals hasn't been tested.", "Spin–orbit coupling is left out, which can move the gradients at and beside In and Sn. In our tests it moved some heavy elements' by next to nothing, and Bi's in Bi₂Se₃ by over half."], "structure": {"cell": {"a": 4.373, "c": 3.486}, "sites": [["Rh", "2e", 0, 0.5, 0.5], ["In", "1a", 0, 0, 0], ["Sn", "1c", 0.5, 0.5, 0]], "relaxed_in": "r²SCAN", "starting_structure": "a calculated one from the Alexandria database"}, "values": {"sites": {"Sn": {"isomer_shift_mm_per_s": 1.44, "quadrupole_splitting_mm_per_s": 0.29, "Vzz_1e21_V_per_m2": -3.5, "asymmetry": 0, "Vzz_axis": "along c"}}}, "ground_state": {"method": "r²SCAN", "program": "dft", "energy_above_hull_meV_per_atom": 83, "magnetic_order": "none"}, "notes_on_the_results": {"notes": ["By Löwdin's projections, Sn's valence shell holds 1.22 s and 2.58 p electrons, of which the p orbital along the axis of Vzz holds 0.89 electrons, and the two across it 0.84 each on average. These counts move charge from anions to cations, so they compare only between sites with like neighbours, and to about 0.03 electron. In our tests an imbalance of under 0.2 electron followed the gradient poorly. In a few test crystals an s electron was worth about +3.6 mm/s of shift, and a p electron −0.4."]}, "run_times": {"this_property": ["r²SCAN single point with electric field gradients (4 atoms, 14,904 k-points): 15 s on 16 vCPUs (Intel Xeon).", "r²SCAN single point with electric field gradients (4 atoms, 5,746 k-points): 46 s on 4 vCPUs (Intel Xeon).", "r²SCAN single point (4 atoms, 3,146 k-points): 31 s on 4 vCPUs (Intel Xeon).", "Together these used 9.1 vCPU-minutes."]}}